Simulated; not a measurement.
{"formula": "ThSi2", "space_group": "P6/mmm", "property": "relaxed structure and ground state", "method": {"name": "PBE", "program": "VASP 6.6.1", "in_general": "The crystal is relaxed with density functional theory in VASP, a plane-wave PAW code, using PBE, a GGA functional, with spin. DFT starts from a learned potential's guess (PET-MAD or PET-OMat) where that lies near the starting structure, and from the starting structure too where the guess goes far. A few collinear magnetic orders are tried wherever a moment survives, and the relaxation keeps the starting symmetry unless such an order lowers it. All this is at 0 K, for perfectly ordered crystals, without zero-point energy, spin–orbit coupling, a Hubbard U or long-range dispersion forces. VASP gives the energies, forces and stresses, and our own optimiser moves the atoms and the cell, with the stress corrected for the finite cutoff.", "caveats": ["Real samples usually lack some of their Si. This is the ideal structure, with none missing."]}, "notes": ["Thorium has no stable isotope, so this crystal is radioactive."], "structure": {"cell": {"a": 4.132, "c": 4.159}, "sites": [["Th", "1a", 0, 0, 0], ["Si", "2d", "1/3", "2/3", 0.5]], "relaxed_in": "PBE", "starting_structure": "a measured one from the Crystallography Open Database", "before_relaxation": {"space_group": "P6/mmm", "cell": {"a": 4.136, "c": 4.126}, "sites": [["Th", "1a", 0, 0, 0], ["Si", "2d", "1/3", "2/3", 0.5]]}}, "values": {"volume_Å3_per_atom": 20.5, "density_g_per_cm3": 7.78, "formation_energy_eV_per_atom": -0.62, "band_gap_eV": 0.0, "magnetic_order": "none"}, "measured": ["Measured at an unlisted temperature: a = 4.136 Å and c = 4.126 Å (Brown, Acta Crystallographica 14, 860, 1961; COD 2310354). The relaxed volume is 0.6% larger."], "notes_on_the_results": {"notes": ["Relaxed ThSi₂: space group P6/mmm, 3 atoms in the primitive cell, 20.50 Å³ per atom, 7.78 g/cm³", "Neighbours: Th has 12 Si at 3.16 Å. Si has 3 Si at 2.39 Å and 6 Th at 3.16 Å.", "Formation energy: −0.620 eV per atom, from fcc Th (space group Fm-3m) and Si (space group Fd-3m).", "Magnetism: no moments. No lower state came from starting with parallel spins.", "Band gap (PBE): none, so it is a metal. The density of states at the Fermi level, averaged over about 0.1 eV, is 0.47 per eV per atom."]}, "run_times": {"this_calculation": ["VASP, PBE single point, 3 runs (3 atoms, light settings): from 8 s (8×8×8 k-mesh) to 11 s (5×5×5 k-mesh, spin-polarised) on 16 vCPUs, summing to 29 s.", "The learned potential PET-OMat, finite-difference Hessian to precondition DFT's relaxation, 2 runs (3 atoms): 6 to 7 s each on 4 vCPUs (Intel Xeon).", "VASP, PBE relaxation, 2 runs (3 atoms, 3 steps): 24 s (392 k-points) and 33 s (13×13×13 k-mesh) on 16 vCPUs.", "VASP, PBE single point with band energies (3 atoms, 10×10×10 k-mesh, bands at 171 k-points): 26 s on 16 vCPUs (Intel Xeon).", "Together these used 31 vCPU-minutes."]}}